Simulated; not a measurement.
{"series": "one dangling bond's passivants (at H164, a dangling bond on Si, backed by two C and one N) in a stack of nitrided SiO₂ on 4H-SiC(11-20), by the passivant", "what_changes": "the passivant", "about": "These values are gathered from the members' own records, and the series may have further members that aren't given here. A pair of members is compared in the methods that have both. The methods disagree on it if two put it in opposite orders, each by more than any stated margin, and it's otherwise too close to tell if one is within that margin. Signs are counted likewise. A percentage is null where the mean size is within the margin. Agreement between methods doesn't show that they're right.", "quantities": [{"quantity": "the energy that passivation takes up, in eV, with atoms exchanged with their elements and the Fermi level at mid-gap in 4H-SiC", "methods_and_checks": ["Plane-wave PAW DFT, with waves that fade out about a cutoff of 510 eV and end at 561, the one k-point (¼, ¼, ¼) and 0.01 eV of Gaussian smearing. The meta-GGA r²SCAN and the screened hybrid HSE06 each relaxed all the atoms, at a fixed lattice. The learned potential PET-MAD proposed the forms. Each defect is in its lowest held charge, and a group such as OH is whole unless a note says otherwise. A layer's band edges are calculated apart, in the same functional on a k-mesh, and lined up by the potential at its inner atoms. They are the bulk material's, and lack a thin layer's confinement, though a monolayer's are those of the lone sheet. A crystal's have r²SCAN's shift from spin–orbit coupling, which nothing else has, and a glass's lie in the tails of its bands. Against 10 measured activation energies of H₂'s reaction with dangling bonds and of the H's loss, with zero-point terms, HSE06 was 0.35 eV off on average (16% of their size). That missed our marks, but beat predicting no change between like cases. The others' mean misses were: HISS 0.36 eV (17%), r²SCAN 0.39 eV (18%). At the Si and Ge of a channel, its barriers counted from H₂ in the gas were on average 0.33 eV too low (21%), and its energies to free an H atom 0.48 eV too high (18%). Some of the measured barriers count from H₂ dissolved in the oxide, which could move that first error by 0.1 eV (6%) either way. Those are all in Si, SiGe, SiC or SiO₂, and no other material's, passivant's or step's energy was checked. r²SCAN's anharmonic X–H stretches were on average 2.6% from 12 measured ones, some of them on free surfaces. That failed our check, as it did no better between like cases than predicting no change. Against 10 measured levels of dangling bonds at Si and SiC under SiO₂, HSE06 was 0.58 eV off on average (28% of the gap). That failed our check, as it did no better between like cases than predicting no change. On Si its +1/0 levels were on average 0.31 eV too low (28%), and its 0/−1 levels 0.13 eV too high (12%). On SiC those of a C adatom over a second-layer C, which may not be the measured centre, were 2.01 eV too high (62%). On the hollow site, which was tried afterwards, its +1/0 level was 0.43 eV too low (13%), and its 0/−1 level 0.92 eV too high (28%). Against 46 measured levels of main-group defects in bulk crystals, placed in the middle of such stacks' channels, HSE06 gave a value for 43, and was 0.13 eV off on average (7% of the gap). That missed our marks, but beat predicting no change between like cases. Against 24 measured levels of transition metals placed likewise, HSE06 was 0.18 eV off on average (13% of the gap). That passed our check. Against 9 measured levels in insulators, which are less surely assigned, HSE06 gave a value for 7, and was 0.54 eV off on average (8% of the insulator's calculated gap), mostly too low. That missed our marks, but beat predicting no change between like cases. Against 36 measured valence offsets at insulators, HSE06 was 0.73 eV off on average (36% of their size), mostly too low. That missed our marks, but beat predicting no change between like cases. HSE06's isotropic hyperfine couplings were a median of 22% from 9 measured ones. That missed our marks, but beat predicting no change between like cases."], "members": [{"member": "Al in place of the Si", "note": "With the passivant: In HSE06's charge +1 every held start rebonded, so that the defect left the site at which it was made, or spread into the glass. A level to a charge that stayed includes that rearrangement, which needn't be undone when the carrier returns.", "HSE06": -1.13, "HISS": -1.2, "r²SCAN": -1.1}, {"member": "As in place of the Si", "HSE06": 0.28, "HISS": 0.34, "r²SCAN": 0.36}, {"member": "B in place of the Si", "HSE06": -0.24, "HISS": -0.12, "r²SCAN": -0.13}, {"member": "Br", "note": "The stack was built round an H atom at this site, so a larger passivant may have less room than one that was there as the insulator grew.", "HSE06": -1.58, "HISS": -1.79, "r²SCAN": -1.76}, {"member": "Cl", "note": "The stack was built round an H atom at this site, so a larger passivant may have less room than one that was there as the insulator grew.", "HSE06": -2.56, "HISS": -2.77, "r²SCAN": -2.74}, {"member": "F", "note": "The stack was built round an H atom at this site, so a larger passivant may have less room than one that was there as the insulator grew.", "HSE06": -5.69, "HISS": -5.97, "r²SCAN": -5.8}, {"member": "H", "HSE06": -1.64, "HISS": -1.73, "r²SCAN": -1.6}, {"member": "NH₂", "note": "The stack was built round an H atom at this site, so a larger passivant may have less room than one that was there as the insulator grew.", "HSE06": -2.74, "HISS": -3.02, "r²SCAN": -2.79}, {"member": "O", "note": "At mid-gap HSE06 has the charge 0 when bare, and −1 with the passivant. The stack was built round an H atom at this site, so a larger passivant may have less room than one that was there as the insulator grew. In HSE06 the passivant isn't only a cap, as it also bonds to other atoms: in charge +1, N2. Such a charge's energies aren't those of one bond.", "HSE06": -2.78, "HISS": -2.91, "r²SCAN": -3.15}, {"member": "OH", "note": "The stack was built round an H atom at this site, so a larger passivant may have less room than one that was there as the insulator grew.", "HSE06": -4.98, "HISS": -5.27, "r²SCAN": -5.05}, {"member": "P in place of the Si", "HSE06": 0.04, "HISS": 0.1, "r²SCAN": 0.16}, {"member": "S", "note": "At mid-gap HSE06 has the charge 0 when bare, and −1 with the passivant. The stack was built round an H atom at this site, so a larger passivant may have less room than one that was there as the insulator grew.", "HSE06": -0.07, "HISS": -0.19, "r²SCAN": -0.36}, {"member": "SH", "note": "The stack was built round an H atom at this site, so a larger passivant may have less room than one that was there as the insulator grew.", "HSE06": -1.29, "HISS": -1.51, "r²SCAN": -1.35}, {"member": "Sb in place of the Si", "HSE06": 0.38, "HISS": 0.43, "r²SCAN": 0.37}], "agreement": {"margin": 0.05, "all methods": {"on_each_member's_sign": {"agree": 13, "disagree": 0, "too_close_to_tell": 1}, "on_each_pair's_order": {"agree": 86, "disagree": 3, "too_close_to_tell": 2}}, "HISS against HSE06": {"on_each_member's_sign": {"agree": 13, "disagree": 0, "too_close_to_tell": 1}, "on_each_pair's_order": {"agree": 88, "disagree": 2, "too_close_to_tell": 1}, "mean_difference": -0.115, "mean_absolute_difference_as_percent_of_the_mean_size": 8.6, "mean_absolute_difference_in_changes_between_members_as_percent_of_their_mean_size": 7.8}, "r²SCAN against HSE06": {"on_each_member's_sign": {"agree": 13, "disagree": 0, "too_close_to_tell": 1}, "on_each_pair's_order": {"agree": 86, "disagree": 2, "too_close_to_tell": 3}, "mean_difference": -0.0671, "mean_absolute_difference_as_percent_of_the_mean_size": 6.7, "mean_absolute_difference_in_changes_between_members_as_percent_of_their_mean_size": 8.0}}}, {"quantity": "the level +1/0 with the passivant, in eV over the valence edge of 4H-SiC", "methods_and_checks": ["Plane-wave PAW DFT, with waves that fade out about a cutoff of 510 eV and end at 561, the one k-point (¼, ¼, ¼) and 0.01 eV of Gaussian smearing. The meta-GGA r²SCAN and the screened hybrid HSE06 each relaxed all the atoms, at a fixed lattice. The learned potential PET-MAD proposed the forms. Each defect is in its lowest held charge, and a group such as OH is whole unless a note says otherwise. A layer's band edges are calculated apart, in the same functional on a k-mesh, and lined up by the potential at its inner atoms. They are the bulk material's, and lack a thin layer's confinement, though a monolayer's are those of the lone sheet. A crystal's have r²SCAN's shift from spin–orbit coupling, which nothing else has, and a glass's lie in the tails of its bands. Against 10 measured activation energies of H₂'s reaction with dangling bonds and of the H's loss, with zero-point terms, HSE06 was 0.35 eV off on average (16% of their size). That missed our marks, but beat predicting no change between like cases. The others' mean misses were: HISS 0.36 eV (17%), r²SCAN 0.39 eV (18%). At the Si and Ge of a channel, its barriers counted from H₂ in the gas were on average 0.33 eV too low (21%), and its energies to free an H atom 0.48 eV too high (18%). Some of the measured barriers count from H₂ dissolved in the oxide, which could move that first error by 0.1 eV (6%) either way. Those are all in Si, SiGe, SiC or SiO₂, and no other material's, passivant's or step's energy was checked. r²SCAN's anharmonic X–H stretches were on average 2.6% from 12 measured ones, some of them on free surfaces. That failed our check, as it did no better between like cases than predicting no change. Against 10 measured levels of dangling bonds at Si and SiC under SiO₂, HSE06 was 0.58 eV off on average (28% of the gap). That failed our check, as it did no better between like cases than predicting no change. On Si its +1/0 levels were on average 0.31 eV too low (28%), and its 0/−1 levels 0.13 eV too high (12%). On SiC those of a C adatom over a second-layer C, which may not be the measured centre, were 2.01 eV too high (62%). On the hollow site, which was tried afterwards, its +1/0 level was 0.43 eV too low (13%), and its 0/−1 level 0.92 eV too high (28%). Against 46 measured levels of main-group defects in bulk crystals, placed in the middle of such stacks' channels, HSE06 gave a value for 43, and was 0.13 eV off on average (7% of the gap). That missed our marks, but beat predicting no change between like cases. Against 24 measured levels of transition metals placed likewise, HSE06 was 0.18 eV off on average (13% of the gap). That passed our check. Against 9 measured levels in insulators, which are less surely assigned, HSE06 gave a value for 7, and was 0.54 eV off on average (8% of the insulator's calculated gap), mostly too low. That missed our marks, but beat predicting no change between like cases. Against 36 measured valence offsets at insulators, HSE06 was 0.73 eV off on average (36% of their size), mostly too low. That missed our marks, but beat predicting no change between like cases. HSE06's isotropic hyperfine couplings were a median of 22% from 9 measured ones. That missed our marks, but beat predicting no change between like cases."], "members": [{"member": "Al in place of the Si", "note": "With the passivant: In HSE06's charge +1 every held start rebonded, so that the defect left the site at which it was made, or spread into the glass. A level to a charge that stayed includes that rearrangement, which needn't be undone when the carrier returns.", "HSE06": -1.59, "HISS": -1.32, "TASK": -1.98, "r²SCAN": -1.89}, {"member": "As in place of the Si", "HSE06": -0.04, "HISS": 0.21, "TASK": -0.39, "r²SCAN": -0.23}, {"member": "B in place of the Si", "HSE06": -0.85, "HISS": -0.48, "TASK": -1.13, "r²SCAN": -1.1}, {"member": "O", "note": "The stack was built round an H atom at this site, so a larger passivant may have less room than one that was there as the insulator grew. In HSE06 the passivant isn't only a cap, as it also bonds to other atoms: in charge +1, N2. Such a charge's energies aren't those of one bond.", "HSE06": -0.64, "HISS": -0.51, "TASK": -1.57, "r²SCAN": -1.24}, {"member": "P in place of the Si", "HSE06": 0.58, "HISS": 0.89, "TASK": 0.28, "r²SCAN": 0.24}, {"member": "S", "note": "The stack was built round an H atom at this site, so a larger passivant may have less room than one that was there as the insulator grew.", "HSE06": -0.24, "HISS": -0.13, "TASK": -0.55, "r²SCAN": -0.25}, {"member": "SH", "note": "The stack was built round an H atom at this site, so a larger passivant may have less room than one that was there as the insulator grew.", "HSE06": -0.26, "HISS": -0.35}], "agreement": {"margin": 0.05, "HISS against HSE06": {"on_each_member's_sign": {"agree": 6, "disagree": 0, "too_close_to_tell": 1}, "on_each_pair's_order": {"agree": 19, "disagree": 0, "too_close_to_tell": 2}, "mean_difference": 0.193, "mean_absolute_difference_as_percent_of_the_mean_size": 36.4, "mean_absolute_difference_in_changes_between_members_as_percent_of_their_mean_size": 22.5}, "TASK against HSE06": {"on_each_member's_sign": {"agree": 5, "disagree": 0, "too_close_to_tell": 1}, "on_each_pair's_order": {"agree": 14, "disagree": 1}, "mean_difference": -0.427, "mean_absolute_difference_as_percent_of_the_mean_size": 65.0, "mean_absolute_difference_in_changes_between_members_as_percent_of_their_mean_size": 26.0}, "r²SCAN against HSE06": {"on_each_member's_sign": {"agree": 5, "disagree": 0, "too_close_to_tell": 1}, "on_each_pair's_order": {"agree": 13, "disagree": 1, "too_close_to_tell": 1}, "mean_difference": -0.282, "mean_absolute_difference_as_percent_of_the_mean_size": 42.9, "mean_absolute_difference_in_changes_between_members_as_percent_of_their_mean_size": 25.2}}}, {"quantity": "the level 0/−1 with the passivant, in eV over the valence edge of 4H-SiC", "methods_and_checks": ["Plane-wave PAW DFT, with waves that fade out about a cutoff of 510 eV and end at 561, the one k-point (¼, ¼, ¼) and 0.01 eV of Gaussian smearing. The meta-GGA r²SCAN and the screened hybrid HSE06 each relaxed all the atoms, at a fixed lattice. The learned potential PET-MAD proposed the forms. Each defect is in its lowest held charge, and a group such as OH is whole unless a note says otherwise. A layer's band edges are calculated apart, in the same functional on a k-mesh, and lined up by the potential at its inner atoms. They are the bulk material's, and lack a thin layer's confinement, though a monolayer's are those of the lone sheet. A crystal's have r²SCAN's shift from spin–orbit coupling, which nothing else has, and a glass's lie in the tails of its bands. Against 10 measured activation energies of H₂'s reaction with dangling bonds and of the H's loss, with zero-point terms, HSE06 was 0.35 eV off on average (16% of their size). That missed our marks, but beat predicting no change between like cases. The others' mean misses were: HISS 0.36 eV (17%), r²SCAN 0.39 eV (18%). At the Si and Ge of a channel, its barriers counted from H₂ in the gas were on average 0.33 eV too low (21%), and its energies to free an H atom 0.48 eV too high (18%). Some of the measured barriers count from H₂ dissolved in the oxide, which could move that first error by 0.1 eV (6%) either way. Those are all in Si, SiGe, SiC or SiO₂, and no other material's, passivant's or step's energy was checked. r²SCAN's anharmonic X–H stretches were on average 2.6% from 12 measured ones, some of them on free surfaces. That failed our check, as it did no better between like cases than predicting no change. Against 10 measured levels of dangling bonds at Si and SiC under SiO₂, HSE06 was 0.58 eV off on average (28% of the gap). That failed our check, as it did no better between like cases than predicting no change. On Si its +1/0 levels were on average 0.31 eV too low (28%), and its 0/−1 levels 0.13 eV too high (12%). On SiC those of a C adatom over a second-layer C, which may not be the measured centre, were 2.01 eV too high (62%). On the hollow site, which was tried afterwards, its +1/0 level was 0.43 eV too low (13%), and its 0/−1 level 0.92 eV too high (28%). Against 46 measured levels of main-group defects in bulk crystals, placed in the middle of such stacks' channels, HSE06 gave a value for 43, and was 0.13 eV off on average (7% of the gap). That missed our marks, but beat predicting no change between like cases. Against 24 measured levels of transition metals placed likewise, HSE06 was 0.18 eV off on average (13% of the gap). That passed our check. Against 9 measured levels in insulators, which are less surely assigned, HSE06 gave a value for 7, and was 0.54 eV off on average (8% of the insulator's calculated gap), mostly too low. That missed our marks, but beat predicting no change between like cases. Against 36 measured valence offsets at insulators, HSE06 was 0.73 eV off on average (36% of their size), mostly too low. That missed our marks, but beat predicting no change between like cases. HSE06's isotropic hyperfine couplings were a median of 22% from 9 measured ones. That missed our marks, but beat predicting no change between like cases."], "members": [{"member": "Al in place of the Si", "note": "With the passivant: In HSE06's charge +1 every held start rebonded, so that the defect left the site at which it was made, or spread into the glass. A level to a charge that stayed includes that rearrangement, which needn't be undone when the carrier returns.", "HSE06": 3.23, "HISS": 3.6, "TASK": 2.94, "r²SCAN": 2.7}, {"member": "As in place of the Si", "note": "In HSE06 these two charges are never the lowest together.", "HSE06": 4.03, "HISS": 4.46, "TASK": 3.73, "r²SCAN": 3.47}, {"member": "B in place of the Si", "HSE06": 3.38, "HISS": 3.83, "TASK": 3.2, "r²SCAN": 2.91}, {"member": "O", "note": "The stack was built round an H atom at this site, so a larger passivant may have less room than one that was there as the insulator grew. In HSE06 the passivant isn't only a cap, as it also bonds to other atoms: in charge +1, N2. Such a charge's energies aren't those of one bond.", "HSE06": 0.75, "HISS": 1.09, "TASK": 0.2, "r²SCAN": 0.33}, {"member": "P in place of the Si", "note": "In HSE06 these two charges are never the lowest together.", "HSE06": 3.98, "HISS": 4.44, "TASK": 3.65, "r²SCAN": 3.43}, {"member": "S", "note": "The stack was built round an H atom at this site, so a larger passivant may have less room than one that was there as the insulator grew.", "HSE06": 1.46, "HISS": 1.82, "TASK": 0.89, "r²SCAN": 1.04}, {"member": "Sb in place of the Si", "HSE06": 3.95, "HISS": 4.42, "TASK": 3.73}], "agreement": {"margin": 0.05, "HISS against HSE06": {"on_each_member's_sign": {"agree": 7, "disagree": 0}, "on_each_pair's_order": {"agree": 18, "disagree": 0, "too_close_to_tell": 3}, "mean_difference": 0.411, "mean_absolute_difference_as_percent_of_the_mean_size": 13.9, "mean_absolute_difference_in_changes_between_members_as_percent_of_their_mean_size": 4.3}, "TASK against HSE06": {"on_each_member's_sign": {"agree": 7, "disagree": 0}, "on_each_pair's_order": {"agree": 18, "disagree": 0, "too_close_to_tell": 3}, "mean_difference": -0.349, "mean_absolute_difference_as_percent_of_the_mean_size": 11.7, "mean_absolute_difference_in_changes_between_members_as_percent_of_their_mean_size": 12.0}, "r²SCAN against HSE06": {"on_each_member's_sign": {"agree": 6, "disagree": 0}, "on_each_pair's_order": {"agree": 14, "disagree": 0, "too_close_to_tell": 1}, "mean_difference": -0.492, "mean_absolute_difference_as_percent_of_the_mean_size": 17.5, "mean_absolute_difference_in_changes_between_members_as_percent_of_their_mean_size": 4.8}}}, {"quantity": "the level 0/−2 with the passivant, in eV over the valence edge of 4H-SiC", "methods_and_checks": ["Plane-wave PAW DFT, with waves that fade out about a cutoff of 510 eV and end at 561, the one k-point (¼, ¼, ¼) and 0.01 eV of Gaussian smearing. The meta-GGA r²SCAN and the screened hybrid HSE06 each relaxed all the atoms, at a fixed lattice. The learned potential PET-MAD proposed the forms. Each defect is in its lowest held charge, and a group such as OH is whole unless a note says otherwise. A layer's band edges are calculated apart, in the same functional on a k-mesh, and lined up by the potential at its inner atoms. They are the bulk material's, and lack a thin layer's confinement, though a monolayer's are those of the lone sheet. A crystal's have r²SCAN's shift from spin–orbit coupling, which nothing else has, and a glass's lie in the tails of its bands. Against 10 measured activation energies of H₂'s reaction with dangling bonds and of the H's loss, with zero-point terms, HSE06 was 0.35 eV off on average (16% of their size). That missed our marks, but beat predicting no change between like cases. The others' mean misses were: HISS 0.36 eV (17%), r²SCAN 0.39 eV (18%). At the Si and Ge of a channel, its barriers counted from H₂ in the gas were on average 0.33 eV too low (21%), and its energies to free an H atom 0.48 eV too high (18%). Some of the measured barriers count from H₂ dissolved in the oxide, which could move that first error by 0.1 eV (6%) either way. Those are all in Si, SiGe, SiC or SiO₂, and no other material's, passivant's or step's energy was checked. r²SCAN's anharmonic X–H stretches were on average 2.6% from 12 measured ones, some of them on free surfaces. That failed our check, as it did no better between like cases than predicting no change. Against 10 measured levels of dangling bonds at Si and SiC under SiO₂, HSE06 was 0.58 eV off on average (28% of the gap). That failed our check, as it did no better between like cases than predicting no change. On Si its +1/0 levels were on average 0.31 eV too low (28%), and its 0/−1 levels 0.13 eV too high (12%). On SiC those of a C adatom over a second-layer C, which may not be the measured centre, were 2.01 eV too high (62%). On the hollow site, which was tried afterwards, its +1/0 level was 0.43 eV too low (13%), and its 0/−1 level 0.92 eV too high (28%). Against 46 measured levels of main-group defects in bulk crystals, placed in the middle of such stacks' channels, HSE06 gave a value for 43, and was 0.13 eV off on average (7% of the gap). That missed our marks, but beat predicting no change between like cases. Against 24 measured levels of transition metals placed likewise, HSE06 was 0.18 eV off on average (13% of the gap). That passed our check. Against 9 measured levels in insulators, which are less surely assigned, HSE06 gave a value for 7, and was 0.54 eV off on average (8% of the insulator's calculated gap), mostly too low. That missed our marks, but beat predicting no change between like cases. Against 36 measured valence offsets at insulators, HSE06 was 0.73 eV off on average (36% of their size), mostly too low. That missed our marks, but beat predicting no change between like cases. HSE06's isotropic hyperfine couplings were a median of 22% from 9 measured ones. That missed our marks, but beat predicting no change between like cases."], "members": [{"member": "As in place of the Si", "HSE06": 3.91, "HISS": 4.34, "TASK": 3.62, "r²SCAN": 3.4}, {"member": "P in place of the Si", "HSE06": 3.85, "HISS": 4.29, "TASK": 3.51, "r²SCAN": 3.35}], "agreement": {"margin": 0.05, "HISS against HSE06": {"on_each_member's_sign": {"agree": 2, "disagree": 0}, "on_each_pair's_order": {"agree": 0, "disagree": 0, "too_close_to_tell": 1}, "mean_difference": 0.435, "mean_absolute_difference_as_percent_of_the_mean_size": 11.2, "mean_absolute_difference_in_changes_between_members_as_percent_of_their_mean_size": 16.7}, "TASK against HSE06": {"on_each_member's_sign": {"agree": 2, "disagree": 0}, "on_each_pair's_order": {"agree": 1, "disagree": 0}, "mean_difference": -0.315, "mean_absolute_difference_as_percent_of_the_mean_size": 8.1, "mean_absolute_difference_in_changes_between_members_as_percent_of_their_mean_size": 83.3}, "r²SCAN against HSE06": {"on_each_member's_sign": {"agree": 2, "disagree": 0}, "on_each_pair's_order": {"agree": 0, "disagree": 0, "too_close_to_tell": 1}, "mean_difference": -0.505, "mean_absolute_difference_as_percent_of_the_mean_size": 13.0, "mean_absolute_difference_in_changes_between_members_as_percent_of_their_mean_size": 16.7}}}, {"quantity": "the level −1/−2 with the passivant, in eV over the valence edge of 4H-SiC", "methods_and_checks": ["Plane-wave PAW DFT, with waves that fade out about a cutoff of 510 eV and end at 561, the one k-point (¼, ¼, ¼) and 0.01 eV of Gaussian smearing. The meta-GGA r²SCAN and the screened hybrid HSE06 each relaxed all the atoms, at a fixed lattice. The learned potential PET-MAD proposed the forms. Each defect is in its lowest held charge, and a group such as OH is whole unless a note says otherwise. A layer's band edges are calculated apart, in the same functional on a k-mesh, and lined up by the potential at its inner atoms. They are the bulk material's, and lack a thin layer's confinement, though a monolayer's are those of the lone sheet. A crystal's have r²SCAN's shift from spin–orbit coupling, which nothing else has, and a glass's lie in the tails of its bands. Against 10 measured activation energies of H₂'s reaction with dangling bonds and of the H's loss, with zero-point terms, HSE06 was 0.35 eV off on average (16% of their size). That missed our marks, but beat predicting no change between like cases. The others' mean misses were: HISS 0.36 eV (17%), r²SCAN 0.39 eV (18%). At the Si and Ge of a channel, its barriers counted from H₂ in the gas were on average 0.33 eV too low (21%), and its energies to free an H atom 0.48 eV too high (18%). Some of the measured barriers count from H₂ dissolved in the oxide, which could move that first error by 0.1 eV (6%) either way. Those are all in Si, SiGe, SiC or SiO₂, and no other material's, passivant's or step's energy was checked. r²SCAN's anharmonic X–H stretches were on average 2.6% from 12 measured ones, some of them on free surfaces. That failed our check, as it did no better between like cases than predicting no change. Against 10 measured levels of dangling bonds at Si and SiC under SiO₂, HSE06 was 0.58 eV off on average (28% of the gap). That failed our check, as it did no better between like cases than predicting no change. On Si its +1/0 levels were on average 0.31 eV too low (28%), and its 0/−1 levels 0.13 eV too high (12%). On SiC those of a C adatom over a second-layer C, which may not be the measured centre, were 2.01 eV too high (62%). On the hollow site, which was tried afterwards, its +1/0 level was 0.43 eV too low (13%), and its 0/−1 level 0.92 eV too high (28%). Against 46 measured levels of main-group defects in bulk crystals, placed in the middle of such stacks' channels, HSE06 gave a value for 43, and was 0.13 eV off on average (7% of the gap). That missed our marks, but beat predicting no change between like cases. Against 24 measured levels of transition metals placed likewise, HSE06 was 0.18 eV off on average (13% of the gap). That passed our check. Against 9 measured levels in insulators, which are less surely assigned, HSE06 gave a value for 7, and was 0.54 eV off on average (8% of the insulator's calculated gap), mostly too low. That missed our marks, but beat predicting no change between like cases. Against 36 measured valence offsets at insulators, HSE06 was 0.73 eV off on average (36% of their size), mostly too low. That missed our marks, but beat predicting no change between like cases. HSE06's isotropic hyperfine couplings were a median of 22% from 9 measured ones. That missed our marks, but beat predicting no change between like cases."], "members": [{"member": "As in place of the Si", "note": "In HSE06 these two charges are never the lowest together.", "HSE06": 3.8, "HISS": 4.23, "TASK": 3.5, "r²SCAN": 3.34}, {"member": "B in place of the Si", "HSE06": 3.83, "HISS": 4.33, "TASK": 3.48, "r²SCAN": 3.4}, {"member": "P in place of the Si", "note": "In HSE06 these two charges are never the lowest together.", "HSE06": 3.71, "HISS": 4.15, "TASK": 3.36, "r²SCAN": 3.27}, {"member": "Sb in place of the Si", "HSE06": 4.03, "HISS": 4.47, "TASK": 3.81}], "agreement": {"margin": 0.05, "HISS against HSE06": {"on_each_member's_sign": {"agree": 4, "disagree": 0}, "on_each_pair's_order": {"agree": 5, "disagree": 0, "too_close_to_tell": 1}, "mean_difference": 0.453, "mean_absolute_difference_as_percent_of_the_mean_size": 11.8, "mean_absolute_difference_in_changes_between_members_as_percent_of_their_mean_size": 21.2}, "TASK against HSE06": {"on_each_member's_sign": {"agree": 4, "disagree": 0}, "on_each_pair's_order": {"agree": 5, "disagree": 0, "too_close_to_tell": 1}, "mean_difference": -0.305, "mean_absolute_difference_as_percent_of_the_mean_size": 7.9, "mean_absolute_difference_in_changes_between_members_as_percent_of_their_mean_size": 44.4}, "r²SCAN against HSE06": {"on_each_member's_sign": {"agree": 3, "disagree": 0}, "on_each_pair's_order": {"agree": 2, "disagree": 0, "too_close_to_tell": 1}, "mean_difference": -0.443, "mean_absolute_difference_as_percent_of_the_mean_size": 11.7, "mean_absolute_difference_in_changes_between_members_as_percent_of_their_mean_size": 25.0}}}, {"quantity": "the binding energy against the free atoms or radicals, in eV, with the Fermi level at mid-gap in 4H-SiC", "methods_and_checks": ["Plane-wave PAW DFT, with waves that fade out about a cutoff of 510 eV and end at 561, the one k-point (¼, ¼, ¼) and 0.01 eV of Gaussian smearing. The meta-GGA r²SCAN and the screened hybrid HSE06 each relaxed all the atoms, at a fixed lattice. The learned potential PET-MAD proposed the forms. Each defect is in its lowest held charge, and a group such as OH is whole unless a note says otherwise. A layer's band edges are calculated apart, in the same functional on a k-mesh, and lined up by the potential at its inner atoms. They are the bulk material's, and lack a thin layer's confinement, though a monolayer's are those of the lone sheet. A crystal's have r²SCAN's shift from spin–orbit coupling, which nothing else has, and a glass's lie in the tails of its bands. Against 10 measured activation energies of H₂'s reaction with dangling bonds and of the H's loss, with zero-point terms, HSE06 was 0.35 eV off on average (16% of their size). That missed our marks, but beat predicting no change between like cases. The others' mean misses were: HISS 0.36 eV (17%), r²SCAN 0.39 eV (18%). At the Si and Ge of a channel, its barriers counted from H₂ in the gas were on average 0.33 eV too low (21%), and its energies to free an H atom 0.48 eV too high (18%). Some of the measured barriers count from H₂ dissolved in the oxide, which could move that first error by 0.1 eV (6%) either way. Those are all in Si, SiGe, SiC or SiO₂, and no other material's, passivant's or step's energy was checked. r²SCAN's anharmonic X–H stretches were on average 2.6% from 12 measured ones, some of them on free surfaces. That failed our check, as it did no better between like cases than predicting no change. Against 10 measured levels of dangling bonds at Si and SiC under SiO₂, HSE06 was 0.58 eV off on average (28% of the gap). That failed our check, as it did no better between like cases than predicting no change. On Si its +1/0 levels were on average 0.31 eV too low (28%), and its 0/−1 levels 0.13 eV too high (12%). On SiC those of a C adatom over a second-layer C, which may not be the measured centre, were 2.01 eV too high (62%). On the hollow site, which was tried afterwards, its +1/0 level was 0.43 eV too low (13%), and its 0/−1 level 0.92 eV too high (28%). Against 46 measured levels of main-group defects in bulk crystals, placed in the middle of such stacks' channels, HSE06 gave a value for 43, and was 0.13 eV off on average (7% of the gap). That missed our marks, but beat predicting no change between like cases. Against 24 measured levels of transition metals placed likewise, HSE06 was 0.18 eV off on average (13% of the gap). That passed our check. Against 9 measured levels in insulators, which are less surely assigned, HSE06 gave a value for 7, and was 0.54 eV off on average (8% of the insulator's calculated gap), mostly too low. That missed our marks, but beat predicting no change between like cases. Against 36 measured valence offsets at insulators, HSE06 was 0.73 eV off on average (36% of their size), mostly too low. That missed our marks, but beat predicting no change between like cases. HSE06's isotropic hyperfine couplings were a median of 22% from 9 measured ones. That missed our marks, but beat predicting no change between like cases."], "members": [{"member": "Br", "note": "The stack was built round an H atom at this site, so a larger passivant may have less room than one that was there as the insulator grew.", "HSE06": 2.72, "HISS": 2.86, "r²SCAN": 2.91}, {"member": "Cl", "note": "The stack was built round an H atom at this site, so a larger passivant may have less room than one that was there as the insulator grew.", "HSE06": 3.86, "HISS": 3.97, "r²SCAN": 4.04}, {"member": "F", "note": "The stack was built round an H atom at this site, so a larger passivant may have less room than one that was there as the insulator grew.", "HSE06": 6.47, "HISS": 6.62, "r²SCAN": 6.65}, {"member": "H", "HSE06": 3.91, "HISS": 3.99, "r²SCAN": 3.94}, {"member": "NH₂", "note": "The stack was built round an H atom at this site, so a larger passivant may have less room than one that was there as the insulator grew.", "HSE06": 4.22, "HISS": 4.37, "r²SCAN": 4.28}, {"member": "O", "note": "At mid-gap HSE06 has the charge 0 when bare, and −1 with the passivant. The stack was built round an H atom at this site, so a larger passivant may have less room than one that was there as the insulator grew. In HSE06 the passivant isn't only a cap, as it also bonds to other atoms: in charge +1, N2. Such a charge's energies aren't those of one bond.", "HSE06": 5.49, "HISS": 5.44, "r²SCAN": 5.98}, {"member": "OH", "note": "The stack was built round an H atom at this site, so a larger passivant may have less room than one that was there as the insulator grew.", "HSE06": 5.37, "HISS": 5.49, "r²SCAN": 5.5}, {"member": "S", "note": "At mid-gap HSE06 has the charge 0 when bare, and −1 with the passivant. The stack was built round an H atom at this site, so a larger passivant may have less room than one that was there as the insulator grew.", "HSE06": 2.92, "HISS": 2.88, "r²SCAN": 3.31}, {"member": "SH", "note": "The stack was built round an H atom at this site, so a larger passivant may have less room than one that was there as the insulator grew.", "HSE06": 2.64, "HISS": 2.75, "r²SCAN": 2.79}], "agreement": {"margin": 0.05, "all methods": {"on_each_member's_sign": {"agree": 9, "disagree": 0}, "on_each_pair's_order": {"agree": 33, "disagree": 0, "too_close_to_tell": 3}}, "HISS against HSE06": {"on_each_member's_sign": {"agree": 9, "disagree": 0}, "on_each_pair's_order": {"agree": 33, "disagree": 0, "too_close_to_tell": 3}, "mean_difference": 0.0856, "mean_absolute_difference_as_percent_of_the_mean_size": 2.5, "mean_absolute_difference_in_changes_between_members_as_percent_of_their_mean_size": 5.2}, "r²SCAN against HSE06": {"on_each_member's_sign": {"agree": 9, "disagree": 0}, "on_each_pair's_order": {"agree": 35, "disagree": 0, "too_close_to_tell": 1}, "mean_difference": 0.2, "mean_absolute_difference_as_percent_of_the_mean_size": 4.8, "mean_absolute_difference_in_changes_between_members_as_percent_of_their_mean_size": 10.3}}}]}